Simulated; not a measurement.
{"formula": "Ca7NbSi4O17F", "space_group": "Pc", "property": "electric field gradients and quadrupole couplings", "method": {"name": "r²SCAN", "program": "dft", "known_error": "In our tests on 74 crystals, 83 quadrupole couplings of various elements lay typically 10% from the measured ones, and within 25% four times in five, though small ones can be far off."}, "notes": ["The gradients are for atoms at rest. Vzz is the tensor's principal value of largest size. A coupling is the size of eQVzz/h, for the isotope's tabulated quadrupole moment Q (Stone, IAEA, INDC(NDS)-0833, 2021). A site's number counts its element's sites in the structure's order.", "The remaining notes are on the crystal's structure and ground state.", "In a wide-gap oxide of Ti, V, Nb, Ta, Mo or W, the gap in r²SCAN is typically 0 to 15% below the measured edge of absorption, by our tests."], "caution": "Some of these results are doubtful; see the notes after them.", "values": {"sites": {"Ca1": {"Vzz_1e21_V_per_m2": -2.37, "asymmetry": 0.76, "isotope": "43Ca", "quadrupole_coupling_size_MHz": 2.34, "highest_NQR_line_MHz": 0.471}, "Ca2": {"Vzz_1e21_V_per_m2": 3.56, "asymmetry": 0.81, "isotope": "43Ca", "quadrupole_coupling_size_MHz": 3.51, "highest_NQR_line_MHz": 0.699}, "Ca3": {"Vzz_1e21_V_per_m2": 3.04, "asymmetry": 0.52, "isotope": "43Ca", "quadrupole_coupling_size_MHz": 3.0, "highest_NQR_line_MHz": 0.624}, "Ca4": {"Vzz_1e21_V_per_m2": -2.39, "asymmetry": 0.55, "isotope": "43Ca", "quadrupole_coupling_size_MHz": 2.36, "highest_NQR_line_MHz": 0.489}, "Ca5": {"Vzz_1e21_V_per_m2": 2.25, "asymmetry": 0.16, "isotope": "43Ca", "quadrupole_coupling_size_MHz": 2.22, "highest_NQR_line_MHz": 0.474}, "Ca6": {"Vzz_1e21_V_per_m2": 3.46, "asymmetry": 0.55, "isotope": "43Ca", "quadrupole_coupling_size_MHz": 3.41, "highest_NQR_line_MHz": 0.708}, "Ca7": {"Vzz_1e21_V_per_m2": 3.35, "asymmetry": 0.65, "isotope": "43Ca", "quadrupole_coupling_size_MHz": 3.31, "highest_NQR_line_MHz": 0.677}, "Nb": {"Vzz_1e21_V_per_m2": -9.01, "asymmetry": 0.65, "Vzz_axis": "along a", "isotope": "93Nb", "quadrupole_coupling_size_MHz": 69.7, "highest_NQR_line_MHz": 11.2}, "Si1": {"Vzz_1e21_V_per_m2": 3.49, "asymmetry": 0.45}, "Si2": {"Vzz_1e21_V_per_m2": 4.49, "asymmetry": 0.27}, "Si3": {"Vzz_1e21_V_per_m2": 3.07, "asymmetry": 0.25}, "Si4": {"Vzz_1e21_V_per_m2": 4.33, "asymmetry": 0.31}, "O1": {"Vzz_1e21_V_per_m2": 3.78, "asymmetry": 0.08, "isotope": "17O", "quadrupole_coupling_size_MHz": 2.34, "highest_NQR_line_MHz": 0.701}, "O2": {"Vzz_1e21_V_per_m2": 1.19, "asymmetry": 0.23, "isotope": "17O", "quadrupole_coupling_size_MHz": 0.739, "highest_NQR_line_MHz": 0.219}, "O3": {"Vzz_1e21_V_per_m2": 7.22, "asymmetry": 0.34, "isotope": "17O", "quadrupole_coupling_size_MHz": 4.47, "highest_NQR_line_MHz": 1.31}, "O4": {"Vzz_1e21_V_per_m2": 7.17, "asymmetry": 0.33, "isotope": "17O", "quadrupole_coupling_size_MHz": 4.44, "highest_NQR_line_MHz": 1.3}, "O5": {"Vzz_1e21_V_per_m2": 4.23, "asymmetry": 0.15, "isotope": "17O", "quadrupole_coupling_size_MHz": 2.62, "highest_NQR_line_MHz": 0.783}, "O6": {"Vzz_1e21_V_per_m2": 3.53, "asymmetry": 0.31, "isotope": "17O", "quadrupole_coupling_size_MHz": 2.18, "highest_NQR_line_MHz": 0.643}, "O7": {"Vzz_1e21_V_per_m2": 4.17, "asymmetry": 0.35, "isotope": "17O", "quadrupole_coupling_size_MHz": 2.58, "highest_NQR_line_MHz": 0.757}, "O8": {"Vzz_1e21_V_per_m2": 3.53, "asymmetry": 0.24, "isotope": "17O", "quadrupole_coupling_size_MHz": 2.18, "highest_NQR_line_MHz": 0.648}, "O9": {"Vzz_1e21_V_per_m2": 3.24, "asymmetry": 0.23, "isotope": "17O", "quadrupole_coupling_size_MHz": 2.01, "highest_NQR_line_MHz": 0.596}, "O10": {"Vzz_1e21_V_per_m2": 5.1, "asymmetry": 0.63, "isotope": "17O", "quadrupole_coupling_size_MHz": 3.16, "highest_NQR_line_MHz": 0.888}, "O11": {"Vzz_1e21_V_per_m2": -1.2, "asymmetry": 0.52, "isotope": "17O", "quadrupole_coupling_size_MHz": 0.741, "highest_NQR_line_MHz": 0.212}, "O12": {"Vzz_1e21_V_per_m2": 1.53, "asymmetry": 0.06, "isotope": "17O", "quadrupole_coupling_size_MHz": 0.947, "highest_NQR_line_MHz": 0.284}, "O13": {"Vzz_1e21_V_per_m2": 3.97, "asymmetry": 0.27, "isotope": "17O", "quadrupole_coupling_size_MHz": 2.46, "highest_NQR_line_MHz": 0.727}, "O14": {"Vzz_1e21_V_per_m2": 3.85, "asymmetry": 0.16, "isotope": "17O", "quadrupole_coupling_size_MHz": 2.39, "highest_NQR_line_MHz": 0.712}, "O15": {"Vzz_1e21_V_per_m2": 4.39, "asymmetry": 0.45, "isotope": "17O", "quadrupole_coupling_size_MHz": 2.72, "highest_NQR_line_MHz": 0.786}, "O16": {"Vzz_1e21_V_per_m2": 4.26, "asymmetry": 0.11, "isotope": "17O", "quadrupole_coupling_size_MHz": 2.63, "highest_NQR_line_MHz": 0.788}, "O17": {"Vzz_1e21_V_per_m2": 4.9, "asymmetry": 0.65, "isotope": "17O", "quadrupole_coupling_size_MHz": 3.03, "highest_NQR_line_MHz": 0.851}, "F": {"Vzz_1e21_V_per_m2": -1.63, "asymmetry": 0.65}}}, "structure": {"cell": {"a": 7.382, "b": 10.436, "c": 10.824, "beta": 109.7}, "sites": [["Ca", "2a", 0, 0.1197, 0], ["Ca", "2a", 0.1358, 0.3345, 0.7345], ["Ca", "2a", 0.2054, 0.1479, 0.3773], ["Ca", "2a", 0.3299, 0.3643, 0.152], ["Ca", "2a", 0.5132, 0.1294, 0.9783], ["Ca", "2a", 0.647, 0.3466, 0.7478], ["Ca", "2a", 0.7135, 0.1677, 0.3908], ["Nb", "2a", 0.8258, 0.3603, 0.1271], ["Si", "2a", 0.0321, 0.4321, 0.4495], ["Si", "2a", 0.3347, 0.0535, 0.6924], ["Si", "2a", 0.4492, 0.4458, 0.4323], ["Si", "2a", 0.8959, 0.0581, 0.7018], ["O", "2a", 0.0158, 0.2805, 0.4687], ["O", "2a", 0.0565, 0.2629, 0.1862], ["O", "2a", 0.1131, 0.0306, 0.6942], ["O", "2a", 0.2602, 0.4733, 0.4776], ["O", "2a", 0.3155, 0.002, 0.5481], ["O", "2a", 0.3912, 0.2021, 0.727], ["O", "2a", 0.4181, 0.4694, 0.8011], ["O", "2a", 0.4561, 0.0348, 0.3138], ["O", "2a", 0.4541, 0.2974, 0.3941], ["O", "2a", 0.6244, 0.4877, 0.5627], ["O", "2a", 0.6418, 0.271, 0.1788], ["O", "2a", 0.7518, 0.2797, 0.9635], ["O", "2a", 0.7622, 0.0058, 0.5608], ["O", "2a", 0.8745, 0.2091, 0.7253], ["O", "2a", 0.9067, 0.4871, 0.3052], ["O", "2a", 0.9031, 0.0236, 0.3302], ["O", "2a", 1.0053, 0.4953, 0.0756], ["F", "2a", 0.233, 0.2528, 0.9564]], "relaxed_in": "r²SCAN", "starting_structure": "a measured one from the Crystallography Open Database"}, "ground_state": {"method": "r²SCAN", "program": "dft", "energy_above_hull_meV_per_atom": 0, "magnetic_order": "none"}, "notes_on_the_results": {"notes": ["By Löwdin's projections, Nb's d orbitals hold 3.02 electrons, and dxy + dx²−y² − (dxz + dyz)/2 − dz² is −0.10, with z along the axis of Vzz. These counts move charge from anions to cations, so they compare only between sites with like neighbours, and to about 0.03 electron. A positive imbalance makes Vzz more positive, but uneven p orbitals, which aren't counted, often outweigh it.", "Where the asymmetry is near 1, Vzz's sign and axis say little."]}, "run_times": {"this_property": ["r²SCAN single point with electric field gradients (60 atoms, 48 k-points): 41 s on 16 vCPUs (AMD EPYC).", "r²SCAN single point (60 atoms, 48 k-points): 75 s on 16 vCPUs (AMD EPYC).", "Together these used 31 vCPU-minutes."]}}